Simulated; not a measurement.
{"formula": "SrCaSi2P4", "space_group": "I-4", "property": "large polarons", "method": {"name": "r²SCAN, by Fröhlich's model and Feynman's solution of it, from the band masses, the Born charges and the vibrations at Γ", "program": "dft", "known_error": "In our tests on six simple semiconductors and halides, the electrons' coupling lay within 20% of the value that follows from measurements in five (listed by Devreese, arXiv:cond-mat/0004497) and was half of it in CuCl (whose measured phonon we took from memory), and holes, edges of d or f bands and compounds of Pb, Bi or Po weren't tested."}, "notes": ["Masses are in electron masses, at the polar phonons' energy from each band edge, and α is the Fröhlich coupling. The model leaves out short-range forces, which can trap a carrier whatever its α.", "Here k is in the reciprocal vectors of the cell that is given.", "The remaining notes are on the crystal's structure and ground state.", "The gap in r²SCAN is typically 20 to 30% too narrow, by our tests."], "caution": "Some of these results are doubtful; see the notes after them.", "structure": {"cell": {"a": 6.72, "c": 7.911}, "sites": [["Sr", "2a", 0, 0, 0], ["Ca", "2c", 0, 0.5, 0.25], ["Si", "2b", 0, 0, 0.5], ["Si", "2d", 0, 0.5, 0.75], ["P", "8g", 0.1649, 0.2437, 0.6318]], "relaxed_in": "r²SCAN", "starting_structure": "a calculated one from the Open Quantum Materials Database"}, "values": {"electron_frohlich_coupling": null, "electron_polaron_binding_meV": null, "electron_polaron_mass_m_e": null, "hole_frohlich_coupling": 0.926, "hole_polaron_binding_meV": 25, "hole_polaron_mass_m_e": 0.54, "mean_longitudinal_polar_phonon_meV": 26}, "ground_state": {"method": "r²SCAN", "program": "dft", "energy_above_hull_meV_per_atom": 32, "magnetic_order": "none"}, "notes_on_the_results": {"notes": ["ε∞ is 8.59 and ε₀ is 18.1, and 1/ε∞ − 1/ε₀, as a mean over directions, is 0.0594. The longitudinal polar modes that screen most lie between 11 and 66 meV. One mean stands for them only roughly.", "Electrons, at a point near k = (0.67, 0, 0): the conductivity mass is 0.52, and α uses ⟨√m⟩² = 0.53. Summed over the polar modes, α is 1.03, and with a mean phonon of 26 meV the length √(ħ/2mω) is 16.6 Å. The polaron is bound by 27.5 meV, and its mass is 0.63. None of these numbers for the electrons counts as a value, since in r²SCAN another valley at a point near k = (0.33, 0.32, 0.65), or a flat stretch of the band, lies within 0.05 eV of their edge, and the model leaves that out.", "Holes, at Γ: the conductivity mass is 0.44, and α uses ⟨√m⟩² = 0.47. Summed over the polar modes, α is 0.93, and with a mean phonon of 27 meV the length √(ħ/2mω) is 17.3 Å. The polaron is bound by 25.4 meV, and its mass is 0.54. With the band's anisotropy, the coupling is taken to add to the polaron's mass as α = 1.09 would in a round band.", "The stiffness against its softest strain is too small, or too uncertain, to tell whether the structure is mechanically stable."]}, "run_times": {"this_property": ["r²SCAN DFPT Γ-point phonons, permittivity and Born charges with their ground state (8 atoms, 96 k-points, further k-points of its own for the field's response): 22 s on 16 vCPUs (AMD EPYC).", "r²SCAN single point with band energies (8 atoms, 4×4×4 k-mesh, bands at 196 k-points): 9 s on 16 vCPUs (AMD EPYC).", "r²SCAN single point with band energies, 4 runs (8 atoms, 4×4×4 k-mesh): from 5 s (bands at 3 k-points) to 10 s (bands at 49 k-points) on 4 vCPUs (AMD EPYC), summing to 30 s.", "Together these used 10 vCPU-minutes."]}}